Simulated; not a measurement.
{"formula": "SmTiO3Cl", "space_group": "C2/m", "property": "elastic stiffness", "method": {"name": "r²SCAN, from the stresses under strains of about 1% with the atoms relaxed, at 0 K", "program": "our DFT code", "known_error": "In our tests of r²SCAN on semiconductors and insulators without moments, the bulk modulus was typically 6% from the measured one (167 crystals), and the shear modulus 4%, mostly too high (57)."}, "notes": ["The constants are the independent ones, in Voigt's notation, with x along a and y in the plane of a and b.", "The first three moduli are a polycrystal's, as Hill's means of Reuss's and Voigt's bounds, and they give the sound speeds and the Debye temperature. The hydrostatic bulk modulus is a single crystal's, in the limit of zero pressure. The minimum conductivity is Cahill's estimate of what vibrations alone would carry in the same solid fully disordered, at high temperature, and isn't the crystal's.", "An elastically stable crystal can still have unstable vibrations.", "With 4f held in the core, any softening from those electrons' order or their response to a strain is left out. In our tests on 19 such crystals of trivalent lanthanides, eight of them elements, the bulk modulus was typically 4% from the measured one.", "The remaining notes are on the crystal's structure and ground state.", "Sm is calculated as trivalent, with its 4f electrons held in the core, so their moment and levels are left out. Its PAW file is pslibrary's, regenerated with an added f projector that was set by agreement with VASP.", "Sm's empty 4f level may really lie below the conduction band, and narrow the gap.", "The gap in r²SCAN is usually too narrow, unless a real 4f level lies inside it."], "structure": {"cell": {"a": 9.767, "b": 3.945, "c": 10.098, "beta": 106.68}, "sites": [["Sm", "4i", 0.22, 0, 0.2055], ["Ti", "4i", 0.3794, 0, 0.5659], ["O", "4i", 0.1682, 0, 0.4385], ["O", "4i", 0.3519, 0, 0.7408], ["O", "4i", 0.4235, 0, 0.3793], ["Cl", "4i", 0.1124, 0, 0.9033]], "relaxed_in": "r²SCAN", "starting_structure": "a measured one from the Crystallography Open Database"}, "values": {"bulk_modulus_GPa": 95.7, "shear_modulus_GPa": 41.0, "young_modulus_GPa": 108, "poisson_ratio": 0.31, "elastically_stable": true, "elastic_constants_GPa": {"C11": 184, "C12": 75.6, "C13": 69.2, "C22": 179, "C23": 54.8, "C33": 124, "C44": 32.6, "C55": 47.9, "C66": 35.5, "C15": -20.7, "C25": -0.5, "C35": -4.3, "C46": 2.7}, "density_g_per_cm3": 5.02, "hydrostatic_bulk_modulus_GPa": 92.9, "bulk_modulus_bounds_GPa": [92.9, 98.5], "shear_modulus_bounds_GPa": [39.7, 42.4], "universal_anisotropy_index": 0.4, "bulk_over_shear_modulus": 2.33, "young_moduli_along_x_y_z_GPa": [125, 139, 93.4], "linear_compressibilities_along_x_y_z_per_TPa": [2.33, 2.93, 5.52], "longitudinal_sound_speed_km_per_s": 5.47, "transverse_sound_speed_km_per_s": 2.86, "mean_sound_speed_km_per_s": 3.2, "debye_temperature_K": 382, "minimum_lattice_thermal_conductivity_W_per_m_K": 1.0}, "ground_state": {"method": "r²SCAN", "program": "our DFT code", "energy_above_hull_meV_per_atom": 0, "magnetic_order_without_4f_moments": "none"}, "run_times": {"this_property": ["Our DFT code, r²SCAN relaxation in a fixed cell for the elastic constants, 9 runs (12 atoms, 120 k-points): from 11 s (3 steps) to 33 s (7 steps) on 16 vCPUs (AMD EPYC), summing to 3.0 min."]}}